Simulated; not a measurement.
{"formula": "K2B12F12·2H2O", "space_group": "P2_1/c", "property": "spin–orbit splittings at the band edges", "method": {"name": "r²SCAN with spin–orbit coupling", "program": "dft", "known_error": "In our tests on 11 semiconductors with no atom heavier than tellurium, r²SCAN's split-off energies were typically 5% under the measured ones (in Carrier and Wei, arXiv:cond-mat/0403409), while its gaps are usually too narrow, and its spin splittings have had only one test against measurement (Sakano et al., arXiv:1205.3005)."}, "notes": ["The bands, and so the gap, were made self-consistent with spin–orbit coupling, with no atom moved.", "The crystal has an inversion, which with time reversal keeps every level twofold, so no band's spins are split.", "Coordinates of k are in the reciprocal axes of the conventional cell.", "The remaining notes are on the crystal's structure and ground state.", "The gap in r²SCAN is typically 20 to 30% too narrow, by our tests."], "values": {"r²SCAN_gap_without_the_coupling_eV": 3.06, "r²SCAN_gap_with_the_coupling_eV": 3.06, "valence_top_at": "zone-boundary point k = (0.5, 0, 0)", "conduction_bottom_at": "Γ", "valence_spin_splitting_meV": 0, "valence_spin_splitting_coefficient_α_eV_Å": 0, "conduction_spin_splitting_meV": 0, "conduction_spin_splitting_coefficient_α_eV_Å": 0}, "structure": {"cell": {"a": 7.309, "b": 11.26, "c": 9.195, "beta": 103.33}, "sites": [["K", "4e", 0.1254, 0.157, 0.438], ["H", "4e", 0.1939, 0.6188, 0.8494], ["H", "4e", 0.295, 0.6051, 1.0123], ["B", "4e", 0.2932, 0.0564, 0.0214], ["B", "4e", 0.3009, 0.5599, 0.3902], ["B", "4e", 0.3667, 0.5889, 0.5882], ["B", "4e", 0.3799, 0.0861, 0.8586], ["B", "4e", 0.489, 0.0398, 0.1768], ["B", "4e", 0.4976, 0.1474, 0.0342], ["O", "4e", 0.1762, 0.5884, 0.9436], ["F", "4e", 0.1288, 0.1101, 0.0364], ["F", "4e", 0.1428, 0.6072, 0.2966], ["F", "4e", 0.2591, 0.6605, 0.6578], ["F", "4e", 0.2703, 0.1581, 0.7499], ["F", "4e", 0.4789, 0.0748, 0.3192], ["F", "4e", 0.4875, 0.232, 0.5587]], "relaxed_in": "r²SCAN", "starting_structure": "a measured one from the Crystallography Open Database"}, "ground_state": {"method": "r²SCAN", "program": "dft", "energy_above_hull_meV_per_atom": 214, "magnetic_order": "none"}, "notes_on_the_results": {"notes": ["Without the coupling, neither edge is a threefold level that lies clear of the other bands, so no split-off energy is given."]}, "run_times": {"this_property": ["r²SCAN+SOC single point with band energies (64 atoms, 12 k-points, with a search for the band edges over many further k-points): 58 s on 16 vCPUs (Intel Xeon)."]}}